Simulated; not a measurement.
{"formula": "BaY2MgO5", "space_group": "Immm", "property": "lattice thermal conductivity", "of": {"temperature_K": 300}, "method": {"name": "the phonons' Boltzmann equation with three-phonon, four-phonon and isotope scattering, and wave-like tunnelling between branches, on forces from r²SCAN", "program": "The DFT code, phono3py 4.13 and FourPhonon 1.3, with our own scripts for the force constants", "known_error": "In our test of r²SCAN near 300 K on 44 crystals that are bonded in three dimensions, it lay typically 13% above single crystals' measured values and 50% above polycrystals', and one in ten was off by a factor of 2."}, "notes": ["The crystal is taken as perfectly ordered, and any mixing of its elements on one kind of site, as in a solid solution, would usually lower the conductivity, and greatly if their masses differ widely.", "The conductivity is a mean over directions, for the perfect lattice as it is at 0 K, whether or not that survives to this temperature.", "The force constants were fitted to the forces in 132 randomly displaced supercells, with Born charges found by perturbation theory with r²SCAN.", "The strongest bonds set the cubic forces' share, which says little of a loosely held atom.", "The carriers' medians are weighted by the heat that each mode carries, and that of the free path needn't be the product of the other two. These medians follow whichever modes still carry the heat, so more scattering can raise them.", "Branches are counted from the lowest at each wavevector.", "The phonons' mesh has 1,170 wavevectors, and a listed mode's share of the heat is that of all its equivalent wavevectors together. The modes nearest Γ also stand for the longer waves that the mesh misses, so their shares, and those of the lowest frequencies, depend on the mesh.", "Tunnelling between branches is in the conductivity, and is left out of the shares of the heat and of the medians.", "Wavevectors q are in the reciprocal axes of the conventional cell.", "The remaining notes are on the crystal's structure and ground state.", "The gap in r²SCAN is typically 20 to 30% too narrow, by our tests."], "values": {"conductivity_W_per_m_K": 3.9, "conductivity_by_axis_W_per_m_K": {"a": 4.7, "b": 3.9, "c": 3.1}, "isotopically_pure_conductivity_W_per_m_K": 3.9, "conductivity_in_100_nm_grains_W_per_m_K": 3.2, "conductivity_by_axis_within_one_100_nm_grain_W_per_m_K": {"a": 4.0, "b": 3.2, "c": 2.5}, "frequency_below_which_heat_is_carried_in_100_nm_grains_cm-1": {"50%": 118, "90%": 460}, "percent_of_heat_by_the_lowest_three_branches_in_100_nm_grains": 42, "lattice_thermal_diffusivity_mm2_per_s": 1.6, "isochoric_heat_capacity_MJ_per_m3_K": 2.47, "heat_carriers": {"median_free_path_nm": 5.9, "median_speed_km_per_s": 3.0, "median_lifetime_ps": 2.8, "percent_of_heat_capacity_that_carries_half_the_heat": 2.8}, "frequency_below_which_heat_is_carried_cm-1": {"50%": 85, "90%": 417}, "percent_of_heat_by_frequency_cm-1": {"0 to 100": 55, "100 to 200": 19, "200 to 300": 10, "300 to 400": 4, "400 to 500": 5, "500 to 600": 4, "over 600": 3}, "percent_of_heat_by_branch": {"1": 16, "2": 20, "3": 16, "4": 6, "5": 4, "6": 4, "7 to 27": 33}, "modes_that_carry_the_most_heat": [{"branch": 3, "at": "q = (0, 0, 1/5)", "equivalent_wavevectors": 2, "frequency_cm-1": 38, "speed_km_per_s": 6.3, "lifetime_ps": 26, "percent_of_heat": 2.9}, {"branch": 3, "at": "q = (0, 1/9, 0)", "equivalent_wavevectors": 2, "frequency_cm-1": 45, "speed_km_per_s": 6.8, "lifetime_ps": 16, "percent_of_heat": 2.4}, {"branch": 3, "at": "q = (1/13, 0, 0)", "equivalent_wavevectors": 2, "frequency_cm-1": 45, "speed_km_per_s": 5.9, "lifetime_ps": 16, "percent_of_heat": 1.9}, {"branch": 2, "at": "q = (0, 1/9, 1/5)", "equivalent_wavevectors": 4, "frequency_cm-1": 35, "speed_km_per_s": 3.8, "lifetime_ps": 24, "percent_of_heat": 1.8}, {"branch": 2, "at": "q = (1/13, 1/9, 1/5)", "equivalent_wavevectors": 8, "frequency_cm-1": 45, "speed_km_per_s": 3.6, "lifetime_ps": 13, "percent_of_heat": 1.7}, {"branch": 2, "at": "q = (0, 1/9, 0)", "equivalent_wavevectors": 2, "frequency_cm-1": 21, "speed_km_per_s": 3.3, "lifetime_ps": 44, "percent_of_heat": 1.6}, {"branch": 3, "at": "q = (0, 1/9, 1/5)", "equivalent_wavevectors": 4, "frequency_cm-1": 54, "speed_km_per_s": 6.0, "lifetime_ps": 7.8, "percent_of_heat": 1.5}, {"branch": 1, "at": "q = (1/13, 1/9, 0)", "equivalent_wavevectors": 4, "frequency_cm-1": 37, "speed_km_per_s": 3.9, "lifetime_ps": 18, "percent_of_heat": 1.5}], "heat_capacity_weighted_anharmonic_linewidth_percent_of_frequency": 3.9, "cubic_forces_at_classical_thermal_displacements_percent_of_harmonic": 12, "four_phonon_percent_of_heat_carrying_phonons_scattering": 11, "tunnelling_percent_of_conductivity": 13}, "structure": {"cell": {"a": 3.769, "b": 5.78, "c": 11.361}, "sites": [["Ba", "2a", 0, 0, 0], ["Y", "4j", 0.5, 0, 0.2953], ["Mg", "2c", 0.5, 0.5, 0], ["O", "2d", 0.5, 0, 0.5], ["O", "8l", 0, 0.2398, 0.3514]], "relaxed_in": "r²SCAN", "starting_structure": "a calculated one, made by putting other elements into a structure from the Materials Project or the Crystallography Open Database and relaxing it with the learned potential PET-OMat"}, "ground_state": {"method": "r²SCAN", "program": "dft", "energy_above_hull_meV_per_atom": 21, "magnetic_order": "none"}, "notes_on_the_results": {"notes": ["The conductivity would be 12% higher without four-phonon scattering, and 2% lower in the relaxation-time approximation.", "Our own correction for the longest sound waves, which phono3py's mesh samples poorly, gives 10% of the conductivity.", "The grains' walls are taken to scatter every phonon. The conductivity in grains includes 0.52 W/(m K) of tunnelling, which was calculated again with the walls' scattering added to the modes' widths. The values by axis within one grain include tunnelling.", "Tunnelling isn't calculated again for the mean values without four-phonon scattering and with one isotope of each element, but is held at 0.52 W/(m K).", "By the fitted force constants, the lowest optical mode at Γ is 59 cm⁻¹, moving the atoms mostly along a, with 67% of its kinetic energy on Ba and 22% on Y; and the lowest mode of the waves that double the cell, at the zone-boundary point q = (0, 0, 1), is 45 cm⁻¹, moving the atoms mostly along a, with 99% of its kinetic energy on Ba. A mode can be low because its atoms are heavy, so these shares needn't show which atom is held most loosely.", "A separate calculation of its harmonic spectrum, by frozen waves, found no imaginary mode at its own wavevectors."]}, "run_times": {"this_property": ["Drawing of randomly displaced supercells: 1 s on 4 vCPUs (Intel Xeon).", "r²SCAN single point, 134 runs: from 7 s (27 atoms, 2×2×2 k-mesh) to 22 s (45 atoms, 9 k-points) on 4 vCPUs, summing to 30 min.", "r²SCAN single point, 2 runs (45 atoms, 12 k-points): 10 s each on 16 vCPUs (AMD EPYC).", "r²SCAN DFPT permittivity and Born charges with their ground state (9 atoms, 64 k-points, further k-points of its own for the field's response): 20 s on 4 vCPUs (Intel Xeon).", "phono3py and FourPhonon, phonon Boltzmann transport with three-phonon scattering and randomly sampled four-phonon processes, after a fit of force constants to given forces (9 atoms, 1,170 three-phonon q-points): 3.5 min on 16 vCPUs (AMD EPYC).", "Together these used 3.1 vCPU-hours."]}}